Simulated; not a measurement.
{"formula": "CdZnS2", "space_group": "I-42d", "property": "lattice thermal conductivity", "of": {"temperature_K": 600}, "method": {"name": "the phonons' Boltzmann equation with three-phonon, four-phonon and isotope scattering, and wave-like tunnelling between branches, on forces from r²SCAN", "program": "The DFT code, phono3py 4.13 and FourPhonon 1.3, with our own scripts for the force constants", "known_error": "In our tests near 300 K, some in PBEsol, crystals that were too anharmonic for this method or had imaginary modes came out at 0.3 to 4 times the measured value."}, "notes": ["Cd and Zn are ordered here on sites with like surroundings, over which a real sample may mix them at random. The conductivity is the ordered model's. Scattering by disorder is left out, so the disordered alloy's may be several times lower, above all where it mixes unlike masses.", "Wavevectors q are in the reciprocal axes of the conventional cell.", "The remaining notes are on the crystal's structure and ground state.", "The gap in r²SCAN is typically 20 to 30% too narrow, by our tests."], "caution": "Some of these results are doubtful; see the notes after them.", "values": {"conductivity_W_per_m_K": null}, "structure": {"cell": {"a": 5.661, "c": 11.116}, "sites": [["Cd", "4a", 0, 0, 0], ["Zn", "4b", 0, 0, 0.5], ["S", "8d", 0.2803, 0.25, 0.125]], "relaxed_in": "r²SCAN", "starting_structure": "a calculated one from the Alexandria database"}, "ground_state": {"method": "r²SCAN", "program": "dft", "energy_above_hull_meV_per_atom": 8, "magnetic_order": "none"}, "notes_on_the_results": {"notes": ["The conductivity isn't settled, since in displacements as large as thermal motion's at 600 K the cubic forces are 30.9% of the harmonic ones, and we trust force constants of the lattice at rest only up to 30%. Its phonons' widths are on average 2.7% of their frequencies. The fitted force constants give no imaginary phonon.", "The solution itself came to 4.37 W/(m K), as a mean over directions. That and the figures below may be far off, and count as no values. In our tests, crystals that were too anharmonic mostly came out at 0.4 to 0.9 times their measured conductivities, but CuI at 4 times. The force constants were fitted to the forces in 140 randomly displaced supercells, with Born charges found by perturbation theory with r²SCAN.", "By direction, the solution came to 4.52 W/(m K) in the plane of a and b, and 4.09 along c.", "The heat capacity is 1.82 MJ/(m³ K). In displacements as large as classical thermal motion's, the cubic forces are 31% of the harmonic ones. The strongest bonds set that figure, which says little of a loosely held atom. Over all the modes, most of which carry little heat, the phonons' widths are on average 2.7% of their frequencies. Four-phonon collisions make 31% of the scattering of those that carry the heat.", "Half of the heat is carried by phonons below 37 cm⁻¹, and nine tenths below 84, in a spectrum that reaches 330 and whose widest gap runs from 183 to 243. Half is carried by free paths of over 82 nm, in modes that hold 0.58% of the heat capacity. Half is carried by phonons that are faster than 2.3 km/s, and half by those that live longer than 33 ps. These medians follow whichever modes still carry the heat, so more scattering can raise them.", "By frequency, in steps of 20 cm⁻¹ from zero, the shares of the heat are 15, 45, 23, 7, 3 and 3%, with 5% above 120. By branch, counted from the lowest at each wavevector, the first 6 carry 29, 31, 23, 2, 3 and 2%, and the other 18 together 10%.", "These are the 8 modes with the largest shares of the heat on this mesh of 1,210 wavevectors, each with its number of equivalent wavevectors, its frequency, speed and lifetime, and their joint share: branch 3 at q = (1/11, 0, 0), ×4, 24 cm⁻¹, 4.4 km/s, 88 ps, 5.5%; branch 3 at q = (1/11, 0, 1/5), ×8, 38 cm⁻¹, 4.5 km/s, 40 ps, 4.8%; branch 2 at q = (1/11, 0, 0), ×4, 14 cm⁻¹, 2.6 km/s, 200 ps, 4.3%; branch 1 at q = (1/11, 0, 0), ×4, 13 cm⁻¹, 2.4 km/s, 230 ps, 4.1%; branch 3 at q = (1/11, 1/11, 0), ×4, 35 cm⁻¹, 4.5 km/s, 56 ps, 3.2%; branch 2 at q = (1/11, 0, 1/5), ×8, 24 cm⁻¹, 2.8 km/s, 54 ps, 2.4%; branch 3 at q = (1/11, 1/11, 1/5), ×8, 49 cm⁻¹, 4.5 km/s, 21 ps, 2.2%; branch 3 at q = (0, 0, 1/5), ×2, 26 cm⁻¹, 4.2 km/s, 62 ps, 2.0%. The modes nearest Γ also stand for the longer waves that the mesh misses, so their shares, and those of the lowest frequencies, depend on the mesh. The four-phonon rates are sampled at random, so the lifetime and share of a mode that is scattered mostly that way can be far off.", "It would be 53% higher without four-phonon scattering, 1% higher with one isotope of each element, and the same by relaxation times, which treat every collision as resisting the flow. Tunnelling between modes gives 4% of it, or 0.16 W/(m K), which is left out of the shares of the heat above. Our own correction for the longest sound waves, which phono3py's mesh samples poorly, gives 14% of the conductivity. In grains of 100 nm, whose walls scatter every phonon, it is 2.43 W/(m K), or 56% as much. Of the heat in those grains, tunnelling aside, half is carried below 47 cm⁻¹ and nine tenths below 116, and the lowest three branches carry 70%. With the bulk crystal's tunnelling, the conductivity within such a grain is 2.50 W/(m K) along a, 2.50 along b and 2.31 along c. Tunnelling isn't calculated again for the mean values without four-phonon scattering, with one isotope of each element and in grains, but is held at 0.16 W/(m K).", "By the fitted force constants, the lowest optical mode at Γ is 65 cm⁻¹, moving the atoms mostly perpendicular to c, with 75% of its kinetic energy on Cd, 13% on S and 11% on Zn; and the lowest mode of the waves that double the cell, at q = (1/2, 1/2, 0), is 49 cm⁻¹, with 77% of its kinetic energy on Cd and 16% on S.", "A separate calculation of its harmonic spectrum, by frozen waves, found no imaginary mode at its own wavevectors."]}, "run_times": {"this_property": ["Drawing of randomly displaced supercells: 1 s on 4 vCPUs (Intel Xeon).", "r²SCAN single point, 54 runs: from 9 s (40 atoms, 9 k-points) to 17 s (40 atoms, 16 k-points) on 16 vCPUs (AMD EPYC), summing to 10 min.", "r²SCAN single point, 90 runs: from 13 s (24 atoms, 9 k-points) to 32 s (32 atoms, 12 k-points) on 4 vCPUs (AMD EPYC), summing to 33 min.", "r²SCAN DFPT permittivity and Born charges with their ground state (8 atoms, 75 k-points, further k-points of its own for the field's response): 39 s on 4 vCPUs (AMD EPYC).", "phono3py and FourPhonon, phonon Boltzmann transport with three-phonon scattering and randomly sampled four-phonon processes, after a fit of force constants to given forces (8 atoms, 1,210 three-phonon q-points): 3.0 min on 16 vCPUs (Intel Xeon).", "Together these used 5.8 vCPU-hours."]}}